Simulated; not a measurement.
{"formula": "Ba7Sn(BO3)6", "space_group": "R-3", "property": "band gap under pressure", "method": {"name": "r²SCAN, from cells of slightly less and more volume with the shape and atoms relaxed, at 0 K", "program": "dft", "known_error": "In our tests of r²SCAN on nine mostly stiff crystals without moments, the gap's dE/d ln V was on average 1.0 eV from the measured one and its dE/dP 7 meV per GPa, though a soft crystal's error per GPa can be many times that."}, "notes": ["The slopes leave out spin–orbit coupling, which can change them.", "The remaining notes are on the crystal's structure and ground state.", "The gap in r²SCAN is typically 20 to 30% too narrow, by our tests."], "structure": {"cell": {"a": 13.11, "c": 9.603}, "sites": [["Ba", "3a", 0, 0, 0], ["Ba", "18f", 0.0357, 0.4665, 0.3037], ["Sn", "3b", 0, 0, 0.5], ["B", "18f", 0.0571, 0.1913, 0.2518], ["O", "18f", 0.0067, 0.2537, 0.2021], ["O", "18f", 0.0315, 0.1494, 0.3907], ["O", "18f", 0.0383, 0.866, 0.1755]], "relaxed_in": "r²SCAN", "starting_structure": "a measured one from the Crystallography Open Database"}, "values": {"gap_slope_with_pressure_meV_per_GPa": 66.7, "gap_slope_with_log_volume_eV": -4.4, "least_direct_gap_slope_with_log_volume_eV": -4.75, "hydrostatic_bulk_modulus_GPa": 66.0}, "ground_state": {"method": "r²SCAN", "program": "dft", "energy_above_hull_meV_per_atom": 0, "band_gap_eV": 4.32, "band_gap_with_spin_orbit_eV": 4.32, "magnetic_order": "none"}, "notes_on_the_results": {"notes": ["With 2% less and more volume (steps of 0.02 in ln V), and the shape and atoms relaxed, the pressure changes by +1.40 and −1.24 GPa, which is a bulk modulus of 66.0 GPa. Each 1% of volume changes a by 0.45% and c by 0.11%.", "The r²SCAN gap changes by +88 meV when squeezed and by −89 meV when stretched, so dE/d ln V is −4.40 eV and dE/dP is 66.7 meV per GPa.", "The least direct gap changes by +95 meV when squeezed and by −95 meV when stretched, so its dE/d ln V is −4.75 eV and its dE/dP is 72.0 meV per GPa."]}, "run_times": {"this_property": ["r²SCAN relaxation in a fixed cell, 5 runs (32 atoms, 100 k-points): from 19 s (3 steps) to 34 s (6 steps) on 16 vCPUs (AMD EPYC), summing to 2.4 min.", "r²SCAN single point with band energies, 3 runs (32 atoms, 3×3×3 k-mesh, bands at 30 k-points): 11 to 13 s each on 16 vCPUs (AMD EPYC), summing to 37 s.", "Together these used 47 vCPU-minutes."]}}